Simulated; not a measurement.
{"formula": "CdO", "space_group": "Fm-3m", "property": "the optical frequencies, with the atoms that move in each", "method": {"name": "lattice dynamics at Γ, starting from the crystal as relaxed in revPBE+D3", "program": "our DFT code", "run_in": "revPBE+D3", "as_run": ["Our DFT code calculated the vibrations at Γ by perturbation theory in revPBE+D3, for the relaxed crystal."], "in_general": "The harmonic frequencies at the zone centre of the primitive cell are calculated in the ground state's own method and magnetic order, for a metal or an insulator. They leave out the longitudinal shift, anharmonicity and the rest of the zone, so they can't show that a crystal is stable. Against 15 or more crystals' measurements, r²SCAN's and HSE06's highest frequency was typically 2 or 3% off, more if soft. Our DFT code gives the force constants, or VASP the forces on displaced atoms, from which our own scripts take them. The scripts impose the crystal's symmetry and the acoustic sum rule, and find the modes."}, "notes": ["Our DFT code calculated the vibrations at Γ by perturbation theory in revPBE+D3, for the relaxed crystal."], "values": {"lowest_optical_vibration_at_Γ_in_cm⁻¹": 254, "highest_vibration_at_Γ_without_the_longitudinal_shift_in_cm⁻¹": 254}, "structure": {"cell": {"a": 4.727}, "sites": [["Cd", "4a", 0, 0, 0], ["O", "4b", 0.5, 0.5, 0.5]], "relaxed_in": "revPBE+D3", "starting_structure": "a measured one from the Crystallography Open Database"}, "notes_on_the_results": {"notes": ["Optical vibrations at Γ in cm⁻¹: 254 (×3). Its kinetic energy is 88% O and 12% Cd.", "Each element's frequency in cm⁻¹, if one of its atoms moved in every primitive cell, all in step, with the other atoms held, as a root mean square over sites and directions: Cd 90 and O 238. That leaves out the forces between an atom and its own copies, the nearest 3.3 Å away, so an atom that moved alone could be far faster. The root mean square of all the frequencies at Γ, with the three acoustic ones as zero, is 180 cm⁻¹."]}, "run_times": {"this_calculation": ["Our DFT code, revPBE+D3 DFPT Γ-point phonons with their ground state (2 atoms, 20×20×20 k-mesh): 74 s on 4 vCPUs (Intel Xeon)."]}}